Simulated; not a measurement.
{"formula": "TbHo3S6", "space_group": "P2_1/m", "property": "point defect", "of": {"defect": "interstitial Tb"}, "method": {"name": "HSE06 supercell at one k-point, with the atoms held where r²SCAN left them after a search in PBEsol, and corrected for its size, with the 4f electrons of Tb held in the core, as many as Tb³⁺ has", "program": "VASP 6.6.1, with our DFT code for the band gap and the permittivities, and pydefect 0.10.1 for the correction", "known_error": "This sort of defect wasn't checked systematically, but donors' levels deeper than 0.1 eV were 0.3 eV from measured ones on average, and anion vacancies' 0.5 eV; any level at which the 4f shell of Tb gains or loses an electron is missing, and so is any charge that needs one."}, "notes": ["Charges from +3 to +1 were calculated, in a supercell of 60 atoms whose images lie 11.0 Å apart. There, at one mean-value k-point, away from Γ, VASP relaxed nine defect structures with PBEsol, and then, with r²SCAN, the best at each charge that the defect held. A relaxation stops, often at its first step in the second functional, once it is predicted to gain under 4 meV more in the first or 8 meV in the second, and that gain is counted. One that runs out of steps may have up to 50 meV left. The size correction (after Kumagai and Oba) uses a static permittivity of 14.6 to 17.7 by axis.", "VASP then ran HSE06 on three of the defect's structures and on the perfect cell, with the atoms held. Those are the states that were stable in r²SCAN or might become so, and the hybrid hasn't tested any other charge. The valence-band top is the perfect cell's highest level, moved by r²SCAN's step from its k-point to the true top, and the gap of 1.9 eV is HSE06's by our DFT code. The 4f electrons of Tb and Ho are held in the core, so any band edge, level or trapping that they would bring is left out.", "Each charge's spin was chosen at a k-point that splits degenerate levels, and in PBEsol unless another came close there, so a higher one may be the true one. Only its likeliest places were calculated, so a lower one may have been missed. Only the nearest neighbours are listed, so longer bonds may be left out.", "The remaining notes are on the crystal's structure and ground state.", "Tb and Ho are calculated as trivalent, with their 4f electrons held in the core, so those moments and levels are left out. Their PAW files are pslibrary's, regenerated with an added f projector that was set by agreement with VASP.", "The gap in r²SCAN is typically 20 to 30% too narrow, by our tests."], "caution": "Some of these results are doubtful; see the notes after them.", "values": {"host_band_gap_eV": 1.9, "stable_charges": [3, 2, 1, 0], "further_charges_may_be_stable": true, "transition_levels": [{"charges": "+3/+2", "above_valence_band_eV": null, "below_conduction_band_eV": null}, {"charges": "+2/+1", "above_valence_band_eV": null, "below_conduction_band_eV": null}, {"charges": "+1/0", "above_valence_band_eV": null, "below_conduction_band_eV": null}]}, "structure": {"cell": {"a": 10.966, "b": 3.925, "c": 11.233, "beta": 108.77}, "sites": [["Tb", "2e", 0.0452, 0.25, 0.1913], ["Ho", "2e", 0.1611, 0.25, 0.5843], ["Ho", "2e", 0.4343, 0.25, 0.3317], ["Ho", "2e", 0.682, 0.25, 0.0032], ["S", "2e", 0.1122, 0.25, 0.9626], ["S", "2e", 0.3973, 0.25, 0.5623], ["S", "2e", 0.4774, 0.25, 0.1127], ["S", "2e", 0.7433, 0.25, 0.7757], ["S", "2e", 0.8077, 0.25, 0.2509], ["S", "2e", 0.9184, 0.25, 0.5975]], "relaxed_in": "r²SCAN", "starting_structure": "a calculated one from the Alexandria database"}, "ground_state": {"method": "r²SCAN", "program": "our DFT code", "energy_above_hull_meV_per_atom": 3, "magnetic_order_without_4f_moments": "none"}, "notes_on_the_results": {"notes": ["A carrier is widely spread in the hybrid. In so small a cell its exchange with itself and the size correction then make its level too deep, so that isn't settled.", "As the Fermi level rises through the gap, the defect's charge goes from +3 to +2, then +1, then 0. (+3/+2) isn't settled, and came out 1.46 eV above the valence-band top and 0.44 eV below the conduction-band bottom. (+2/+1) isn't settled, and came out 1.65 eV above the valence-band top and 0.24 eV below the conduction-band bottom. (+1/0) is shallow: no supercell had that charge, and a hydrogen-like model with a calculated band mass of 0.72 free-electron masses binds it by roughly 0.038 eV. No negative state was found to be stable in the gap.", "Counting from the valence-band top, the study from r²SCAN's energies, in the same gap, has (+3/+2) at 1.55 eV; (+2/+1) at 1.73 eV; (+1/0) shallow, about 0.038 eV from the conduction-band bottom by a hydrogen-like model.", "At a charge of +3, it has 6 S at 2.57 to 2.93 Å. At a charge of +2, with one unpaired electron and 37% of the atoms' spin on two Tb and two Ho, it has 6 S at 2.57 to 2.93 Å. At a charge of +1, it has 6 S at 2.57 to 2.92 Å.", "At a charge of +2 and +1 a carrier has a wide orbital, which in so small a cell gains up to 0.10 eV too much by exchange with itself, so it may be bound that much less.", "No run was made at a charge of 0, so a deeper state there isn't ruled out. No run was made at a negative charge, since the search stops where PBEsol shows no level of the defect's own for more electrons, so such a state isn't ruled out."]}, "run_times": {"this_property": ["Our DFT code, r²SCAN single point (20 atoms, 24 k-points): 16 s on 4 vCPUs (Intel Xeon).", "Our DFT code, HSE06 single point (20 atoms, 48 k-points): 2.0 min on 32 vCPUs (Intel Xeon).", "Our DFT code, r²SCAN single point with band energies (20 atoms, 48 k-points, bands at 4 k-points): 31 s on 4 vCPUs (Intel Xeon).", "Our DFT code, r²SCAN DFPT Γ-point phonons, permittivity and Born charges with their ground state (20 atoms, 48 k-points, 336-point k-mesh for the field's response in a reduced basis): 26 min on 16 vCPUs (Intel Xeon).", "pydefect, finite-size charge corrections, 17 runs: 2 s each on 4 vCPUs, summing to 34 s.", "Its runs, timed or not, include those on the perfect crystal, and the semilocal search for the defect's structures."]}}